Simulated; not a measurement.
{"subject": "Diffusion of Ru along the Σ9 (111)/(-1-15)[1-10] asymmetric tilt boundary of Cu (fcc)", "series": ["Solutes and the host's own atoms diffusing along the Σ9 (111)/(-1-15)[1-10] asymmetric tilt boundary of Cu (fcc), in which the moving element changes", "Diffusion of Ru along grain boundaries of Cu (fcc), in which the boundary changes", "Diffusion of Ru along the Σ9 (111)/(-1-15)[1-10] asymmetric tilt boundary of metals, in which the host changes"], "method": "Plane-wave PAW r²SCAN, at a cutoff of 450 eV, with no spin–orbit coupling, zero-point energy, tunnelling or entropy. The periodic cell has 216 sites and one defect, 7.6 Å from its images. Its size is fixed, as are the atoms at its second boundary, 13.3 Å away on one side and 11.8 Å on the other side. The perfect crystal's cell has 108 sites, and meshes that are about as dense. A learned potential proposed the defect's forms and the hops between them, some of several atoms at once, within about 4.5 Å of the boundary. An optimiser of ours then relaxed on r²SCAN's forces the forms that might be lowest, and the forms and saddles of the lowest routes, aiming at 0.03 eV/Å, on 3 k-points and with a Gaussian smearing of 0.25 eV. It passed by those of the host's hops that the potential, corrected by the case's DFT results, put about 0.3 eV or more under their route's top. Hops in which atoms pass from site to site in a ring round the cell were left out. Each relaxed hop was traced from end to end, in steps that move no atom by more than about 1 Å, so a short one may have no points but its ends and its top. No frequencies were calculated. Each energy is a single point on 24 k-points, with a search for lower electronic states, extrapolated from a smearing of 0.15 eV. There the program solves a few k-points and interpolates to the rest, and the search's trials take a coarser mesh. The other methods are such single points on r²SCAN's deciding structures, on 24 k-points, scaled to their own volume of Cu: PBEsol (360 eV, lengths × 0.9964) and RPBE (360 eV, lengths × 1.0269). Lengths, charges and moments are r²SCAN's. A route is a chain of hops that carries Ru on without end, at least partly along the named direction, and its migration barrier is its highest point over that defect's lowest form. A guest and its vacancy or extra atom travel together, within about half the cell's width, so routes on which they part are left out. Each activation energy counts from the lowest state in its own cell, so where the boundary binds the mover it can have a higher one than the crystal and still carry more. An activation energy adds the cost of forming that defect from the lowest state of Ru in the same cell, with the host's atoms taken from or given to the perfect crystal.", "known_errors": "In random cases without a gap, a second search, twice as hard and on another potential, changed the easiest direction's value by 0.03 eV on average (2% of the mean value), and by over 0.1 eV in 4 of 32, and the other direction's by 0.02 eV on average (1% of the mean value), and by over 0.1 eV in 3 of 32. In tests, mostly of metals' grain boundaries, a new search in a cell of about twice the area changed the easiest direction's value by 0.15 eV on average (8% of the mean value), and by over 0.1 eV in 7 of 12, and the other direction's by 0.13 eV on average (6% of the mean value), and by over 0.1 eV in 3 of 11. One ordered boundary or interface at 0 K isn't a real one, which is more disordered and has many routes.", "lab_check": "This sort missed its lab check, of activation energies in metals. Differences between guests in one metal were off by 0.41 eV, or 148% of their measured size. Differences between metals' self-diffusion were off by 0.50 eV, or 54% of their measured size. Most guests' measurements are of the triple product, which includes segregation, and were compared with the route's top over the guest in the perfect crystal. The median of three of our higher-energy boundaries stood for a polycrystal. Each was taken in its easiest direction, though a real polycrystal needs the harder ones too.", "clean_boundary": {"method": "r²SCAN", "crystal": "fcc", "sigma": 9, "disorientation_deg": 38.94, "energy_J_m2": 0.731, "excess_volume_A": 0.14, "work_of_separation_J_m2": 2.71, "roomiest_hole_radius_A": 1.91, "roomiest_hole_radius_in_the_bulk_A": 1.79, "repeat_in_coincidence_cells": 2, "found_by": "A search of 11,649 trials on interatomic potentials, ranked by the learned PET-MAD, varied the grains' slide, the boundary's number of atoms and its repeat, at the crystal's composition. r²SCAN relaxed the lowest candidates, and this is the lowest of those that ended soundly, or the simplest that ties with it. Another form lies within 3% of its energy. A candidate whose thin grains transformed to their middles fell lower, so this form is metastable in this cell."}, "doubts": ["Some of these results are doubtful; see the notes after them."], "in_the_perfect_crystal": [{"defect": "Ru on a site", "searched": {"PET-MAD": {"starts": 5, "forms": 1}, "r²SCAN": {"forms": 1}}, "forms": [{"form": "A", "Ru": {"neighbours_A": {"Cu": [2.55, 2.55, 2.55, 2.55, 2.55, 2.56, 2.56, 2.56, 2.56, 2.56, 2.56, 2.56]}, "next_atom_beyond_those_A": 3.58, "Voronoi_volume_A3": 11.8, "from_the_nearest_Cu_site_A": 0.0, "Bader_charge_e": -0.25, "moment_muB": -0.0}, "over_the_lowest_form_eV": {"r²SCAN": 0.0}}], "lowest_form_over_the_lowest_state_of_Ru_here_eV": {"r²SCAN": 0.0, "PBEsol": 0.0, "RPBE": 0.0}}, {"defect": "Ru in place of Cu, with one Cu vacancy", "searched": {"PET-MAD": {"starts": 20, "forms": 6, "paths": 9}, "r²SCAN": {"forms": 6, "paths": 1}}, "forms": [{"form": "A", "Ru": {"neighbours_A": {"Cu": [2.54, 2.55, 2.55, 2.55, 2.55, 2.55, 2.56, 2.56, 2.56, 2.56, 2.56, 2.56]}, "next_atom_beyond_those_A": 3.56, "Voronoi_volume_A3": 11.8, "from_the_nearest_Cu_site_A": 0.02, "Bader_charge_e": -0.25, "moment_muB": -0.0}, "emptiest_Cu_site_before_it_was_emptied": {"neighbours_A": {"Cu": [2.53, 2.53, 2.53, 2.53, 2.53, 2.53, 2.53, 2.53, 2.53, 2.53, 2.53, 2.53]}, "next_atom_beyond_those_A": 3.58, "Voronoi_volume_A3": 11.4}, "nearest_atom_to_that_site_now_A": 2.48, "Ru_to_that_A": 4.36, "over_the_lowest_form_eV": {"r²SCAN": 0.0}}, {"form": "B", "Ru": {"neighbours_A": {"Cu": [2.55, 2.55, 2.55, 2.56, 2.56, 2.56, 2.56, 2.56, 2.56, 2.56, 2.56, 2.56]}, "next_atom_beyond_those_A": 3.57, "Voronoi_volume_A3": 11.8, "from_the_nearest_Cu_site_A": 0.01, "Bader_charge_e": -0.25, "moment_muB": 0.0}, "emptiest_Cu_site_before_it_was_emptied": {"neighbours_A": {"Cu": [2.53, 2.53, 2.53, 2.53, 2.53, 2.53, 2.53, 2.53, 2.53, 2.53, 2.53, 2.53]}, "next_atom_beyond_those_A": 3.58, "Voronoi_volume_A3": 11.4}, "nearest_atom_to_that_site_now_A": 2.49, "Ru_to_that_A": 5.65, "over_the_lowest_form_eV": {"r²SCAN": 0.05}}, {"form": "C", "Ru": {"neighbours_A": {"Cu": [2.55, 2.55, 2.55, 2.55, 2.56, 2.56, 2.56, 2.56, 2.56, 2.56, 2.56, 2.58]}, "next_atom_beyond_those_A": 3.57, "Voronoi_volume_A3": 11.8, "from_the_nearest_Cu_site_A": 0.01, "Bader_charge_e": -0.25, "moment_muB": -0.0}, "emptiest_Cu_site_before_it_was_emptied": {"neighbours_A": {"Cu": [2.53, 2.53, 2.53, 2.53, 2.53, 2.53, 2.53, 2.53, 2.53, 2.53, 2.53, 2.53]}, "next_atom_beyond_those_A": 3.58, "Voronoi_volume_A3": 11.4}, "nearest_atom_to_that_site_now_A": 2.46, "Ru_to_that_A": 5.04, "over_the_lowest_form_eV": {"r²SCAN": 0.1}}, {"form": "D", "Ru": {"neighbours_A": {"Cu": [2.52, 2.52, 2.52, 2.52, 2.55, 2.55, 2.57, 2.57, 2.58, 2.58, 2.58]}, "next_atom_beyond_those_A": 3.49, "Voronoi_volume_A3": 12.7, "from_the_nearest_Cu_site_A": 0.06, "Bader_charge_e": -0.23, "moment_muB": 0.0}, "emptiest_Cu_site_before_it_was_emptied": {"neighbours_A": {"Cu": [2.53, 2.53, 2.53, 2.53, 2.53, 2.53, 2.53, 2.53, 2.53, 2.53, 2.53, 2.53]}, "next_atom_beyond_those_A": 3.58, "Voronoi_volume_A3": 11.4}, "nearest_atom_to_that_site_now_A": 2.46, "Ru_to_that_A": 2.46, "over_the_lowest_form_eV": {"r²SCAN": 0.13}}], "lowest_form_over_the_lowest_state_of_Ru_here_eV": {"r²SCAN": 1.13, "PBEsol": 1.23, "RPBE": 0.98}, "main_hops": [{"hop": 1, "between_forms": ["D", "D"], "atoms_that_move_A": [["Ru", 2.4]], "Ru_at_the_top": {"neighbours_A": {"Cu": [2.41, 2.41, 2.41, 2.41, 2.73, 2.73, 2.73, 2.73]}, "next_atom_beyond_those_A": 3.28, "Voronoi_volume_A3": 14.8, "Bader_charge_e": -0.03, "moment_muB": 1.37}, "top_over_its_two_ends_eV": {"r²SCAN": [1.14, 1.14]}, "top_over_the_lowest_form_eV": {"r²SCAN": 1.26}}], "lowest_route_in_any_direction": {"hops_in_a_repeat": 5, "repeat_A": 2.53, "highest_hop": 1, "migration_barrier_eV": {"r²SCAN": 1.26, "PBEsol": 1.33, "RPBE": 1.22}}}, {"defect": "Ru as an interstitial, or on a site beside an interstitial Cu atom", "not_calculated": "The learned potential put this defect's forms, and any routes that it found, over 1 eV above another's."}], "at_the_boundary": [{"defect": "Ru on a site", "searched": {"PET-MAD": {"starts": 42, "forms": 26}, "r²SCAN": {"forms": 5}}, "forms": [{"form": "A", "Ru": {"height_A": 1.11, "neighbours_A": {"Cu": [2.55, 2.55, 2.56, 2.56, 2.61, 2.62, 2.63, 2.64, 2.73, 2.73, 2.79, 2.79, 2.83, 3.24]}, "next_atom_beyond_those_A": 3.8, "Voronoi_volume_A3": 12.8, "from_the_nearest_Cu_site_A": 0.05, "Bader_charge_e": -0.23, "moment_muB": 0.0}, "over_the_lowest_form_eV": {"r²SCAN": 0.0}}, {"form": "B", "Ru": {"height_A": 1.12, "neighbours_A": {"Cu": [2.48, 2.5, 2.51, 2.55, 2.55, 2.61, 2.62, 2.71, 2.71, 2.75, 2.75, 2.8, 2.86]}, "next_atom_beyond_those_A": 3.47, "Voronoi_volume_A3": 12.6, "from_the_nearest_Cu_site_A": 0.07, "Bader_charge_e": -0.2, "moment_muB": 0.0}, "over_the_lowest_form_eV": {"r²SCAN": 0.07}}, {"form": "C", "Ru": {"height_A": 1.0, "neighbours_A": {"Cu": [2.5, 2.5, 2.54, 2.54, 2.58, 2.59, 2.61, 2.62, 2.75, 2.75, 2.79, 2.79, 3.0, 3.06]}, "next_atom_beyond_those_A": 3.88, "Voronoi_volume_A3": 12.7, "from_the_nearest_Cu_site_A": 0.06, "Bader_charge_e": -0.23, "moment_muB": -0.0}, "over_the_lowest_form_eV": {"r²SCAN": 0.09}}], "lowest_form_over_the_lowest_state_of_Ru_here_eV": {"r²SCAN": 0.0, "PBEsol": 0.0, "RPBE": 0.0}}, {"defect": "Ru in place of Cu, with one Cu vacancy", "searched": {"PET-MAD": {"starts": 292, "forms": 381, "paths": 790}, "r²SCAN": {"forms": 39, "paths": 25, "further_tops_looked_at": 19}}, "forms": [{"form": "A", "Ru": {"height_A": 3.09, "neighbours_A": {"Cu": [2.54, 2.54, 2.55, 2.55, 2.61, 2.62, 2.65, 2.67, 2.7, 2.71, 2.77, 2.8, 2.86, 3.07]}, "next_atom_beyond_those_A": 3.81, "Voronoi_volume_A3": 12.7, "from_the_nearest_Cu_site_A": 0.2, "Bader_charge_e": -0.23, "moment_muB": 0.0}, "emptiest_Cu_site_before_it_was_emptied": {"height_A": 0.35, "neighbours_A": {"Cu": [2.41, 2.41, 2.42, 2.42, 2.47, 2.47, 2.52, 2.53, 2.53, 2.53]}, "next_atom_beyond_those_A": 3.04, "Voronoi_volume_A3": 11.6}, "nearest_atom_to_that_site_now_A": 2.18, "Ru_to_that_A": 3.88, "host_atoms_well_off_their_sites": 3, "over_the_lowest_form_eV": {"r²SCAN": 0.0}}, {"form": "B", "Ru": {"height_A": 3.18, "neighbours_A": {"Cu": [2.52, 2.52, 2.54, 2.54, 2.6, 2.61, 2.61, 2.62, 2.66, 2.67, 2.76, 2.77, 2.81]}, "next_atom_beyond_those_A": 3.79, "Voronoi_volume_A3": 12.5, "from_the_nearest_Cu_site_A": 0.18, "Bader_charge_e": -0.26, "moment_muB": -0.0}, "emptiest_Cu_site_before_it_was_emptied": {"height_A": 0.35, "neighbours_A": {"Cu": [2.41, 2.41, 2.42, 2.42, 2.47, 2.47, 2.52, 2.53, 2.53, 2.53]}, "next_atom_beyond_those_A": 3.04, "Voronoi_volume_A3": 11.6}, "nearest_atom_to_that_site_now_A": 2.14, "Ru_to_that_A": 3.05, "host_atoms_well_off_their_sites": 3, "over_the_lowest_form_eV": {"r²SCAN": 0.04}}, {"form": "C", "Ru": {"height_A": 0.63, "neighbours_A": {"Cu": [2.4, 2.5, 2.51, 2.53, 2.55, 2.56, 2.59, 2.6, 2.65, 2.66]}, "next_atom_beyond_those_A": 3.37, "Voronoi_volume_A3": 13.4, "from_the_nearest_Cu_site_A": 0.16, "Bader_charge_e": -0.18, "moment_muB": 0.52}, "emptiest_Cu_site_before_it_was_emptied": {"height_A": 0.35, "neighbours_A": {"Cu": [2.41, 2.41, 2.42, 2.42, 2.47, 2.47, 2.52, 2.53, 2.53, 2.53]}, "next_atom_beyond_those_A": 3.04, "Voronoi_volume_A3": 11.6}, "nearest_atom_to_that_site_now_A": 2.3, "Ru_to_that_A": 2.37, "over_the_lowest_form_eV": {"r²SCAN": 0.47}}, {"form": "D", "Ru": {"height_A": 2.74, "neighbours_A": {"Cu": [2.47, 2.48, 2.49, 2.55, 2.55, 2.55, 2.56, 2.57, 2.58, 2.59, 2.59]}, "next_atom_beyond_those_A": 3.47, "Voronoi_volume_A3": 12.2, "from_the_nearest_Cu_site_A": 0.06, "Bader_charge_e": -0.24, "moment_muB": -0.0}, "emptiest_Cu_site_before_it_was_emptied": {"height_A": 0.48, "neighbours_A": {"Cu": [2.43, 2.44, 2.47, 2.52, 2.52, 2.53, 2.53, 2.53, 2.53, 2.53, 2.53]}, "next_atom_beyond_those_A": 3.5, "Voronoi_volume_A3": 11.6}, "nearest_atom_to_that_site_now_A": 2.25, "Ru_to_that_A": 3.5, "over_the_lowest_form_eV": {"r²SCAN": 0.51}}, {"form": "E", "Ru": {"height_A": 2.59, "neighbours_A": {"Cu": [2.46, 2.47, 2.5, 2.55, 2.55, 2.56, 2.57, 2.58, 2.58, 2.6, 2.61]}, "next_atom_beyond_those_A": 3.46, "Voronoi_volume_A3": 12.3, "from_the_nearest_Cu_site_A": 1.27, "Bader_charge_e": -0.24, "moment_muB": -0.0}, "emptiest_Cu_site_before_it_was_emptied": {"height_A": 1.01, "neighbours_A": {"Cu": [2.47, 2.47, 2.53, 2.53, 2.53, 2.53, 2.56, 2.56, 2.75, 2.75, 2.81, 2.81, 3.05, 3.13]}, "next_atom_beyond_those_A": 3.85, "Voronoi_volume_A3": 12.4}, "nearest_atom_to_that_site_now_A": 1.87, "Ru_to_that_A": 3.27, "host_atoms_well_off_their_sites": 2, "over_the_lowest_form_eV": {"r²SCAN": 0.57}}, {"form": "F", "Ru": {"height_A": 0.38, "neighbours_A": {"Cu": [2.47, 2.47, 2.47, 2.48, 2.49, 2.49, 2.52, 2.57, 2.57, 2.58, 2.58]}, "next_atom_beyond_those_A": 3.17, "Voronoi_volume_A3": 11.7, "from_the_nearest_Cu_site_A": 0.12, "Bader_charge_e": -0.27, "moment_muB": -0.0}, "emptiest_Cu_site_before_it_was_emptied": {"height_A": 1.18, "neighbours_A": {"Cu": [2.43, 2.46, 2.46, 2.53, 2.53, 2.57, 2.57, 2.66, 2.66, 2.76, 2.82, 2.82, 2.94]}, "next_atom_beyond_those_A": 3.51, "Voronoi_volume_A3": 12.3}, "nearest_atom_to_that_site_now_A": 2.24, "Ru_to_that_A": 4.28, "over_the_lowest_form_eV": {"r²SCAN": 0.71}}, {"form": "G", "Ru": {"height_A": 0.38, "neighbours_A": {"Cu": [2.41, 2.43, 2.45, 2.48, 2.49, 2.49, 2.51, 2.53, 2.55, 2.59]}, "next_atom_beyond_those_A": 3.21, "Voronoi_volume_A3": 12.1, "from_the_nearest_Cu_site_A": 0.06, "Bader_charge_e": -0.25, "moment_muB": 0.61}, "emptiest_Cu_site_before_it_was_emptied": {"height_A": 0.37, "neighbours_A": {"Cu": [2.41, 2.41, 2.42, 2.42, 2.45, 2.46, 2.46, 2.52, 2.52, 2.53, 2.53]}, "next_atom_beyond_those_A": 3.28, "Voronoi_volume_A3": 11.0}, "nearest_atom_to_that_site_now_A": 2.32, "Ru_to_that_A": 2.48, "over_the_lowest_form_eV": {"r²SCAN": 0.75}}, {"form": "H", "Ru": {"height_A": 0.46, "neighbours_A": {"Cu": [2.42, 2.47, 2.48, 2.5, 2.51, 2.53, 2.54, 2.55, 2.55, 2.61, 2.93]}, "next_atom_beyond_those_A": 3.29, "Voronoi_volume_A3": 12.3, "from_the_nearest_Cu_site_A": 0.11, "Bader_charge_e": -0.26, "moment_muB": -0.0}, "emptiest_Cu_site_before_it_was_emptied": {"height_A": 0.7, "neighbours_A": {"Cu": [2.4, 2.43, 2.52, 2.53, 2.53, 2.53, 2.53, 2.54, 2.54, 2.6, 2.6]}, "next_atom_beyond_those_A": 3.49, "Voronoi_volume_A3": 11.8}, "nearest_atom_to_that_site_now_A": 1.36, "Ru_to_that_A": 3.54, "host_atoms_well_off_their_sites": 2, "over_the_lowest_form_eV": {"r²SCAN": 0.78}}], "lowest_form_over_the_lowest_state_of_Ru_here_eV": {"r²SCAN": 0.7, "PBEsol": 0.77, "RPBE": 0.62}, "main_hops": [{"hop": 1, "between_forms": ["one that isn't listed", "one that isn't listed"], "atoms_that_move_A": [["Cu", 1.32], ["Ru", 0.87]], "Ru_at_the_top": {"height_A": 2.69, "neighbours_A": {"Cu": [2.46, 2.48, 2.49, 2.51, 2.52, 2.52, 2.69, 2.76, 2.82, 2.91, 2.92, 2.92]}, "next_atom_beyond_those_A": 3.72, "Voronoi_volume_A3": 13.7, "Bader_charge_e": -0.13, "moment_muB": 1.09}, "top_over_the_lowest_form_eV": {"r²SCAN": 0.75}}, {"hop": 2, "between_forms": ["one that isn't listed", "one that isn't listed"], "atoms_that_move_A": [["Ru", 1.31], ["Cu", 1.28]], "Ru_at_the_top": {"height_A": 2.62, "neighbours_A": {"Cu": [2.47, 2.48, 2.5, 2.51, 2.51, 2.54, 2.7, 2.73, 2.74, 2.79, 3.06, 3.07, 3.21]}, "next_atom_beyond_those_A": 3.56, "Voronoi_volume_A3": 13.6, "Bader_charge_e": -0.14, "moment_muB": 0.99}, "top_over_the_lowest_form_eV": {"r²SCAN": 0.76}}, {"hop": 3, "between_forms": ["E", "one that isn't listed"], "atoms_that_move_A": [["Cu", 1.67]], "Cu_at_the_top": {"height_A": 1.87, "neighbours_A": {"Cu": [2.43, 2.45, 2.45, 2.47, 2.66, 2.83, 2.85, 2.9], "Ru": [2.62]}, "next_atom_beyond_those_A": 3.16, "Voronoi_volume_A3": 14.8, "Bader_charge_e": 0.08, "moment_muB": -0.0}, "top_over_the_lowest_form_eV": {"r²SCAN": 0.77}}, {"hop": 4, "between_forms": ["E", "D"], "atoms_that_move_A": [["Cu", 2.44], ["Cu", 1.29], ["Ru", 1.29], ["Cu", 1.27]], "Ru_at_the_top": {"height_A": 2.67, "neighbours_A": {"Cu": [2.47, 2.47, 2.48, 2.5, 2.5, 2.51, 2.55, 2.58, 2.73, 2.8, 2.84, 3.0, 3.15]}, "next_atom_beyond_those_A": 3.74, "Voronoi_volume_A3": 12.4, "Bader_charge_e": -0.25, "moment_muB": -0.0}, "top_over_its_two_ends_eV": {"r²SCAN": [0.26, 0.32]}, "top_over_the_lowest_form_eV": {"r²SCAN": 0.83}}, {"hop": 5, "between_forms": ["one that isn't listed", "one that isn't listed"], "atoms_that_move_A": [["Cu", 2.26]], "Cu_at_the_top": {"height_A": 0.31, "neighbours_A": {"Cu": [2.27, 2.33, 2.36, 2.43, 2.54, 2.67], "Ru": [2.51]}, "next_atom_beyond_those_A": 3.02, "Voronoi_volume_A3": 13.6, "Bader_charge_e": 0.06, "moment_muB": -0.0}, "top_over_the_lowest_form_eV": {"r²SCAN": 1.16}}, {"hop": 6, "between_forms": ["F", "one that isn't listed"], "atoms_that_move_A": [["Cu", 2.39]], "Cu_at_the_top": {"height_A": 0.92, "neighbours_A": {"Cu": [2.29, 2.41, 2.45, 2.48, 2.54, 2.65]}, "next_atom_beyond_those_A": 2.93, "Voronoi_volume_A3": 15.2, "Bader_charge_e": 0.11, "moment_muB": -0.0}, "top_over_the_lowest_form_eV": {"r²SCAN": 1.17}}, {"hop": 7, "between_forms": ["H", "C"], "atoms_that_move_A": [["Ru", 2.32], ["Cu", 1.4], ["Cu", 1.18]], "Ru_at_the_top": {"height_A": 0.25, "neighbours_A": {"Cu": [2.33, 2.44, 2.45, 2.7, 2.7, 2.76, 2.78, 2.79, 2.8]}, "next_atom_beyond_those_A": 3.12, "Voronoi_volume_A3": 14.9, "Bader_charge_e": -0.04, "moment_muB": 1.18}, "top_over_its_two_ends_eV": {"r²SCAN": [0.42, 0.74]}, "top_over_the_lowest_form_eV": {"r²SCAN": 1.2}}, {"hop": 8, "between_forms": ["F", "G"], "atoms_that_move_A": [["Cu", 2.25]], "Cu_at_the_top": {"height_A": 0.7, "neighbours_A": {"Cu": [2.3, 2.41, 2.43, 2.47, 2.68, 2.75, 2.79, 2.83]}, "next_atom_beyond_those_A": 3.06, "Voronoi_volume_A3": 14.7, "Bader_charge_e": 0.1, "moment_muB": -0.0}, "top_over_its_two_ends_eV": {"r²SCAN": [0.51, 0.47]}, "top_over_the_lowest_form_eV": {"r²SCAN": 1.22}}], "lowest_route_along_[1-10]": {"highest_hop": 4, "migration_barrier_eV": {"r²SCAN": 0.83, "PBEsol": 0.87, "RPBE": 0.7}}, "lowest_route_along_[11-2]": {"highest_hop": 8, "migration_barrier_eV": {"r²SCAN": 1.22, "PBEsol": 1.27, "RPBE": 1.1}}}, {"defect": "Ru as an interstitial, or on a site beside an interstitial Cu atom", "searched": {"PET-MAD": {"starts": 278, "forms": 129, "paths": 2039}, "r²SCAN": {"forms": 23, "paths": 11, "further_tops_looked_at": 6}}, "forms": [{"form": "A", "Ru": {"height_A": 1.15, "neighbours_A": {"Cu": [2.53, 2.56, 2.61, 2.61, 2.62, 2.63, 2.65, 2.68, 2.73, 2.76, 2.77, 2.85, 2.92, 3.23, 3.23]}, "next_atom_beyond_those_A": 3.82, "Voronoi_volume_A3": 13.3, "from_the_nearest_Cu_site_A": 0.08, "Bader_charge_e": -0.19, "moment_muB": 0.0}, "Cu_atom_farthest_off_a_site": {"height_A": 0.03, "neighbours_A": {"Cu": [2.16, 2.25, 2.28, 2.38, 2.43, 2.45, 2.52, 2.54], "Ru": [2.73]}, "next_atom_beyond_those_A": 2.87, "Voronoi_volume_A3": 10.9, "from_the_nearest_Cu_site_A": 1.23}, "Ru_to_that_A": 2.73, "host_atoms_well_off_their_sites": 2, "over_the_lowest_form_eV": {"r²SCAN": 0.0}}, {"form": "B", "Ru": {"height_A": 1.58, "neighbours_A": {"Cu": [2.5, 2.55, 2.55, 2.55, 2.56, 2.56, 2.56, 2.58, 2.59, 2.6, 2.65, 2.67]}, "next_atom_beyond_those_A": 3.23, "Voronoi_volume_A3": 12.2, "from_the_nearest_Cu_site_A": 0.17, "Bader_charge_e": -0.22, "moment_muB": -0.0}, "Cu_atom_farthest_off_a_site": {"height_A": 0.05, "neighbours_A": {"Cu": [2.18, 2.23, 2.33, 2.37, 2.42, 2.43, 2.49, 2.55], "Ru": [2.6]}, "next_atom_beyond_those_A": 3.08, "Voronoi_volume_A3": 10.9, "from_the_nearest_Cu_site_A": 1.24}, "Ru_to_that_A": 2.6, "host_atoms_well_off_their_sites": 2, "over_the_lowest_form_eV": {"r²SCAN": 0.2}}, {"form": "C", "Ru": {"height_A": 1.45, "neighbours_A": {"Cu": [2.45, 2.49, 2.52, 2.52, 2.53, 2.55, 2.57, 2.57, 2.59, 2.63, 2.66, 2.77]}, "next_atom_beyond_those_A": 3.24, "Voronoi_volume_A3": 12.0, "from_the_nearest_Cu_site_A": 0.27, "Bader_charge_e": -0.21, "moment_muB": -0.0}, "Cu_atom_farthest_off_a_site": {"height_A": 0.21, "neighbours_A": {"Cu": [2.18, 2.25, 2.38, 2.38, 2.44, 2.48, 2.61, 2.68], "Ru": [2.45]}, "next_atom_beyond_those_A": 3.09, "Voronoi_volume_A3": 11.2, "from_the_nearest_Cu_site_A": 1.13}, "Ru_to_that_A": 2.45, "host_atoms_well_off_their_sites": 2, "over_the_lowest_form_eV": {"r²SCAN": 0.3}}, {"form": "D", "Ru": {"height_A": 1.29, "neighbours_A": {"Cu": [2.47, 2.49, 2.54, 2.6, 2.63, 2.67, 2.69, 2.7, 2.79, 2.8, 2.85, 3.08]}, "next_atom_beyond_those_A": 3.29, "Voronoi_volume_A3": 14.1, "from_the_nearest_Cu_site_A": 0.25, "Bader_charge_e": -0.11, "moment_muB": 1.01}, "Cu_atom_farthest_off_a_site": {"height_A": 0.1, "neighbours_A": {"Cu": [2.19, 2.24, 2.3, 2.44, 2.49, 2.54, 2.56, 2.66, 2.85], "Ru": [2.47]}, "next_atom_beyond_those_A": 3.31, "Voronoi_volume_A3": 11.8, "from_the_nearest_Cu_site_A": 1.31}, "Ru_to_that_A": 2.47, "host_atoms_well_off_their_sites": 4, "over_the_lowest_form_eV": {"r²SCAN": 1.73}}], "lowest_form_over_the_lowest_state_of_Ru_here_eV": {"r²SCAN": 1.15, "PBEsol": 1.2, "RPBE": 1.03}, "main_hops": [{"hop": 1, "between_forms": ["C", "C"], "atoms_that_move_A": [["Ru", 2.46], ["Cu", 2.35], ["Cu", 2.35], ["Cu", 0.9], ["Cu", 0.9]], "Ru_at_the_top": {"height_A": 1.32, "neighbours_A": {"Cu": [2.39, 2.39, 2.39, 2.4, 2.47]}, "next_atom_beyond_those_A": 2.74, "Voronoi_volume_A3": 13.4, "Bader_charge_e": -0.1, "moment_muB": 0.65}, "top_over_its_two_ends_eV": {"r²SCAN": [0.72, 0.72]}, "top_over_the_lowest_form_eV": {"r²SCAN": 1.01}}, {"hop": 2, "between_forms": ["A", "one that isn't listed"], "atoms_that_move_A": [["Cu", 2.46], ["Cu", 1.51], ["Cu", 1.34], ["Cu", 1.28], ["Cu", 1.21], ["Cu", 1.21], ["Ru", 0.86]], "Ru_at_the_top": {"height_A": 0.91, "neighbours_A": {"Cu": [2.41, 2.42, 2.51, 2.55, 2.71, 2.74, 2.74, 2.75, 2.93, 2.94, 2.94, 2.99, 3.0]}, "next_atom_beyond_those_A": 3.13, "Voronoi_volume_A3": 14.0, "Bader_charge_e": -0.11, "moment_muB": 1.01}, "top_over_the_lowest_form_eV": {"r²SCAN": 1.83}}, {"hop": 3, "between_forms": ["D", "one that isn't listed"], "atoms_that_move_A": [["Cu", 1.03], ["Cu", 0.99], ["Cu", 0.96], ["Ru", 0.95], ["Cu", 0.82]], "Ru_at_the_top": {"height_A": 0.9, "neighbours_A": {"Cu": [2.41, 2.42, 2.51, 2.55, 2.7, 2.74, 2.75, 2.75, 2.92, 2.93, 2.93, 2.99, 3.0]}, "next_atom_beyond_those_A": 3.14, "Voronoi_volume_A3": 14.0, "Bader_charge_e": -0.11, "moment_muB": 1.0}, "top_over_the_lowest_form_eV": {"r²SCAN": 1.84}}, {"hop": 4, "between_forms": ["D", "B"], "atoms_that_move_A": [["Ru", 2.28], ["Cu", 2.21], ["Cu", 1.39]], "Ru_at_the_top": {"height_A": 1.1, "neighbours_A": {"Cu": [2.35, 2.4, 2.49, 2.53, 2.54, 2.76, 2.92]}, "next_atom_beyond_those_A": 3.02, "Voronoi_volume_A3": 15.3, "Bader_charge_e": 0.01, "moment_muB": 1.29}, "top_over_its_two_ends_eV": {"r²SCAN": [0.17, 1.71]}, "top_over_the_lowest_form_eV": {"r²SCAN": 1.9}}], "lowest_route_along_[1-10]": {"hops_in_a_repeat": 2, "repeat_A": {"[1-10]": 2.53, "[11-2]": 0.0}, "highest_hop": 1, "migration_barrier_eV": {"r²SCAN": 1.01, "PBEsol": 1.09, "RPBE": 0.88}}, "lowest_route_along_[11-2]": {"hops_in_a_repeat": 22, "repeat_A": {"[1-10]": 0.0, "[11-2]": 13.14}, "highest_hop": 4, "migration_barrier_eV": {"r²SCAN": 1.9, "PBEsol": 2.06, "RPBE": 1.73}}}], "result": {"in the perfect crystal": {"carried_in_r²SCAN_by": "Ru in place of Cu, with one Cu vacancy", "activation_energy_eV": {"r²SCAN": 2.39, "PBEsol": 2.56, "RPBE": 2.2}}, "along [1-10]": {"carried_in_r²SCAN_by": "Ru in place of Cu, with one Cu vacancy", "activation_energy_eV": {"r²SCAN": 1.53, "PBEsol": 1.64, "RPBE": 1.32}}, "along [11-2]": {"carried_in_r²SCAN_by": "Ru in place of Cu, with one Cu vacancy", "activation_energy_eV": {"r²SCAN": 1.92, "PBEsol": 2.04, "RPBE": 1.72}}, "segregation_energy_eV_negative_if_bound": {"r²SCAN": -0.15, "PBEsol": -0.15, "RPBE": -0.07}, "easiest_top_over_the_lowest_state_in_the_perfect_crystal_eV": {"r²SCAN": 1.38, "PBEsol": 1.49, "RPBE": 1.25}, "easiest_direction_less_the_perfect_crystal_eV": {"r²SCAN": -0.87, "PBEsol": -0.93, "RPBE": -0.88}, "agreement": "The methods agree on the sign. In r²SCAN, PBEsol and RPBE the activation energy is lower along the boundary. They span 0.06 eV, or 6% of the largest.", "with_the_segregation_energy_counted": {"about": "That difference plus the segregation energy is the change in the activation energy of the flux of Ru, while it's dilute and in equilibrium with the perfect crystal. A strongly bound one soon fills its sites, and then gains less.", "easiest_direction_less_the_perfect_crystal_eV": {"r²SCAN": -1.02, "PBEsol": -1.08, "RPBE": -0.95}, "agreement": "The methods agree on the sign. In r²SCAN, PBEsol and RPBE that flux has a lower activation energy along the boundary. They span 0.13 eV, or 12% of the largest."}, "log10_rates": {"about": "The common logarithm of (kT/h) exp(−E/kT), per second, with that activation energy as E. The prefactor is assumed, and entropies and correlation are left out, so it may be off by a few powers of ten.", "at_100_C": {"easiest direction": {"r²SCAN": -7.8, "PBEsol": -9.3, "RPBE": -4.9, "spread": 4.4}, "perfect crystal": {"r²SCAN": -19.4, "PBEsol": -21.7, "RPBE": -16.8, "spread": 4.9}}, "at_400_C": {"easiest direction": {"r²SCAN": 1.7, "PBEsol": 0.9, "RPBE": 3.3, "spread": 2.4}, "perfect crystal": {"r²SCAN": -4.7, "PBEsol": -6.0, "RPBE": -3.3, "spread": 2.7}}}}, "structures": {"of": "Ru in place of Cu, with one Cu vacancy, at the boundary, relaxed in r²SCAN", "cell_A": [[7.5851, 0.0, 0.0], [0.0, 13.1378, 0.0], [0.0, 6.1468, 25.0538]], "boundary_at_z_A": 12.53, "symbols": "Cu Cu Cu Cu Cu Cu Cu Cu Cu Cu Cu Cu Cu Cu Cu Cu Cu Cu Cu Cu Cu Cu Cu Cu Cu Cu Cu Cu Cu Cu Cu Cu Cu Cu Cu Cu Cu Cu Cu Cu Cu Cu Cu Cu Cu Cu Cu Cu Cu Cu Cu Cu Cu Cu Cu Cu Cu Cu Cu Cu Cu Cu Cu Cu Cu Cu Cu Cu Cu Cu Cu Cu Cu Cu Cu Cu Cu Cu Cu Cu Cu Cu Cu Cu Cu Cu Cu Cu Cu Cu Cu Cu Cu Cu Cu Cu Cu Cu Cu Cu Cu Cu Cu Cu Cu Cu Cu Cu Cu Cu Cu Cu Cu Cu Cu Cu Cu Cu Cu Cu Cu Cu Cu Cu Cu Cu Cu Cu Cu Cu Cu Cu Cu Cu Cu Cu Cu Cu Cu Cu Cu Cu Cu Cu Cu Cu Cu Cu Cu Cu Cu Cu Cu Cu Cu Cu Cu Cu Cu Cu Cu Cu Cu Cu Cu Cu Cu Cu Cu Cu Cu Cu Cu Cu Cu Cu Cu Cu Cu Cu Cu Cu Cu Cu Cu Cu Cu Cu Cu Cu Cu Cu Cu Cu Cu Cu Cu Cu Cu Cu Cu Cu Cu Cu Cu Cu Cu Cu Cu Cu Cu Cu Cu Cu Ru", "lowest_form_A": [[1.9, 10.55, 0.31], [0.63, 3.9, 0.61], [0.63, 8.4, 0.72], [0.63, 12.74, 0.75], [1.9, 6.12, 0.78], [1.9, 1.79, 0.84], [0.63, 15.67, 23.06], [1.9, 9.43, 23.23], [0.63, 18.06, 23.55], [0.63, 11.55, 23.76], [1.9, 13.73, 23.87], [0.63, 7.41, 23.9], [4.42, 10.55, 0.31], [3.16, 3.9, 0.61], [3.16, 8.4, 0.72], [3.16, 12.74, 0.75], [4.42, 6.12, 0.78], [4.42, 1.79, 0.84], [3.16, 15.67, 23.06], [4.42, 9.43, 23.23], [3.16, 18.06, 23.55], [3.16, 11.55, 23.76], [4.42, 13.73, 23.87], [3.16, 7.41, 23.9], [6.95, 10.55, 0.31], [5.69, 3.9, 0.61], [5.69, 8.4, 0.72], [5.69, 12.74, 0.75], [6.95, 6.12, 0.78], [6.95, 1.79, 0.84], [5.69, 15.67, 23.06], [6.95, 9.43, 23.23], [5.69, 18.06, 23.55], [5.69, 11.55, 23.76], [6.95, 13.73, 23.87], [5.69, 7.41, 23.9], [0.63, 9.9, 2.63], [1.9, 12.04, 2.74], [1.9, 7.67, 2.77], [1.9, 3.3, 2.8], [0.63, 5.45, 2.82], [0.63, 1.09, 2.84], [1.9, 9.16, 4.76], [0.64, 11.33, 4.79], [0.64, 6.94, 4.84], [1.9, 13.51, 4.85], [0.64, 2.58, 4.88], [1.9, 4.75, 4.91], [0.64, 8.42, 6.85], [1.9, 10.61, 6.84], [0.64, 12.8, 6.88], [1.9, 6.22, 6.94], [1.9, 1.86, 6.93], [0.64, 4.02, 7.01], [1.91, 12.09, 8.89], [1.9, 7.72, 8.94], [0.64, 9.88, 8.9], [0.64, 5.5, 9.02], [0.64, 14.29, 8.95], [1.9, 3.28, 9.15], [0.64, 11.37, 10.87], [0.64, 7.05, 11.0], [1.91, 13.58, 10.94], [1.91, 4.78, 11.12], [1.91, 9.26, 11.05], [0.64, 15.75, 11.4], [1.89, 12.04, 12.83], [0.64, 5.68, 13.03], [1.92, 7.86, 13.05], [1.92, 14.41, 13.21], [0.63, 10.02, 13.24], [1.9, 3.66, 13.65], [0.61, 12.75, 14.72], [1.91, 6.33, 14.99], [0.64, 15.18, 15.23], [0.64, 8.52, 15.13], [0.64, 4.41, 15.85], [1.92, 13.42, 16.64], [0.64, 6.89, 17.0], [0.62, 9.28, 17.42], [1.91, 15.84, 17.28], [0.64, 11.66, 17.83], [1.9, 5.06, 17.99], [0.64, 14.16, 18.69], [1.9, 7.64, 18.99], [0.64, 16.55, 19.38], [1.89, 10.02, 19.45], [1.9, 12.42, 19.91], [0.63, 5.8, 20.04], [1.9, 14.93, 20.79], [0.63, 8.41, 21.09], [0.62, 10.8, 21.46], [1.9, 17.26, 21.49], [0.64, 13.18, 21.89], [1.9, 6.51, 22.03], [3.16, 9.9, 2.63], [4.43, 12.04, 2.74], [4.43, 7.67, 2.77], [4.43, 3.3, 2.79], [3.16, 5.45, 2.82], [3.16, 1.09, 2.84], [4.43, 9.15, 4.76], [3.16, 11.33, 4.78], [3.16, 6.94, 4.84], [4.43, 13.52, 4.85], [3.16, 2.58, 4.88], [4.43, 4.75, 4.91], [3.17, 8.42, 6.86], [4.43, 10.61, 6.85], [3.17, 12.8, 6.88], [4.43, 6.22, 6.94], [4.43, 1.86, 6.93], [3.16, 4.02, 7.01], [4.43, 12.08, 8.9], [4.43, 7.72, 8.94], [3.17, 9.89, 8.92], [3.17, 5.5, 9.02], [3.17, 14.29, 8.96], [4.43, 3.29, 9.14], [3.2, 11.38, 10.96], [3.17, 7.04, 11.0], [4.43, 13.55, 10.95], [4.43, 4.77, 11.11], [4.43, 9.24, 11.05], [3.18, 15.73, 11.4], [3.18, 5.66, 13.04], [4.44, 7.87, 13.05], [4.46, 14.3, 13.2], [3.21, 10.1, 13.26], [4.43, 3.59, 13.6], [3.24, 12.68, 14.64], [4.43, 6.34, 15.0], [3.18, 15.14, 15.21], [3.18, 8.52, 15.12], [4.45, 10.71, 15.68], [3.17, 4.38, 15.82], [4.43, 13.42, 16.65], [3.16, 6.89, 17.0], [3.16, 9.27, 17.43], [4.43, 15.83, 17.28], [3.16, 11.65, 17.84], [4.43, 5.06, 17.98], [3.17, 14.16, 18.69], [4.43, 7.64, 18.99], [3.17, 16.55, 19.38], [4.42, 10.02, 19.45], [4.43, 12.41, 19.91], [3.16, 5.8, 20.04], [4.43, 14.93, 20.8], [3.16, 8.41, 21.09], [3.15, 10.8, 21.46], [4.42, 17.25, 21.5], [3.17, 13.18, 21.89], [4.42, 6.51, 22.03], [5.69, 9.9, 2.63], [6.95, 12.04, 2.75], [6.96, 7.67, 2.77], [6.96, 3.3, 2.8], [5.69, 5.45, 2.82], [5.69, 1.09, 2.84], [6.96, 9.15, 4.76], [5.69, 11.33, 4.78], [5.69, 6.94, 4.84], [6.96, 13.52, 4.85], [5.69, 2.58, 4.87], [6.96, 4.75, 4.91], [5.69, 8.42, 6.85], [6.96, 10.6, 6.84], [5.69, 12.8, 6.87], [6.96, 6.22, 6.94], [6.96, 1.86, 6.93], [5.69, 4.02, 7.01], [6.95, 12.09, 8.89], [6.96, 7.72, 8.94], [5.69, 9.89, 8.92], [5.7, 5.49, 9.02], [5.69, 14.29, 8.96], [6.96, 3.28, 9.15], [5.66, 11.38, 10.94], [5.7, 7.03, 11.0], [6.96, 13.59, 10.93], [6.96, 4.78, 11.11], [6.96, 9.26, 11.05], [5.69, 15.74, 11.39], [6.97, 12.05, 12.8], [5.69, 5.66, 13.03], [6.95, 7.86, 13.04], [6.96, 14.42, 13.21], [5.66, 10.11, 13.24], [6.96, 3.66, 13.66], [5.66, 12.64, 14.67], [6.96, 6.33, 14.99], [5.7, 15.12, 15.21], [5.7, 8.54, 15.12], [6.94, 10.72, 15.64], [5.69, 4.37, 15.82], [6.95, 13.44, 16.66], [5.7, 6.89, 16.99], [5.68, 9.27, 17.43], [6.96, 15.85, 17.28], [5.69, 11.65, 17.84], [6.95, 5.06, 17.99], [5.69, 14.16, 18.69], [6.96, 7.64, 18.99], [5.69, 16.55, 19.38], [6.95, 10.02, 19.45], [6.96, 12.42, 19.91], [5.69, 5.8, 20.04], [6.96, 14.93, 20.79], [5.69, 8.41, 21.1], [5.68, 10.8, 21.46], [6.95, 17.25, 21.49], [5.69, 13.18, 21.89], [6.95, 6.51, 22.03], [1.91, 10.75, 15.62]], "top_of_the_easiest_route_A": [[1.9, 10.55, 0.31], [0.63, 3.9, 0.61], [0.63, 8.4, 0.72], [0.63, 12.74, 0.75], [1.9, 6.12, 0.78], [1.9, 1.79, 0.84], [0.63, 15.67, 23.06], [1.9, 9.43, 23.23], [0.63, 18.06, 23.55], [0.63, 11.55, 23.76], [1.9, 13.73, 23.87], [0.63, 7.41, 23.9], [4.42, 10.55, 0.31], [3.16, 3.9, 0.61], [3.16, 8.4, 0.72], [3.16, 12.74, 0.75], [4.42, 6.12, 0.78], [4.42, 1.79, 0.84], [3.16, 15.67, 23.06], [4.42, 9.43, 23.23], [3.16, 18.06, 23.55], [3.16, 11.55, 23.76], [4.42, 13.73, 23.87], [3.16, 7.41, 23.9], [6.95, 10.55, 0.31], [5.69, 3.9, 0.61], [5.69, 8.4, 0.72], [5.69, 12.74, 0.75], [6.95, 6.12, 0.78], [6.95, 1.79, 0.84], [5.69, 15.67, 23.06], [6.95, 9.43, 23.23], [5.69, 18.06, 23.55], [5.69, 11.55, 23.76], [6.95, 13.73, 23.87], [5.69, 7.41, 23.9], [0.63, 9.9, 2.62], [1.9, 12.03, 2.74], [1.9, 7.66, 2.77], [1.9, 3.29, 2.8], [0.63, 5.44, 2.81], [0.63, 1.08, 2.84], [1.9, 9.14, 4.75], [0.64, 11.31, 4.79], [0.64, 6.93, 4.83], [1.9, 13.5, 4.86], [0.64, 2.56, 4.88], [1.9, 4.73, 4.89], [0.64, 8.4, 6.84], [1.9, 10.59, 6.85], [0.64, 12.78, 6.88], [1.89, 6.2, 6.92], [1.9, 1.83, 6.94], [0.64, 3.99, 6.99], [1.92, 12.06, 8.9], [1.9, 7.69, 8.93], [0.65, 9.85, 8.91], [0.62, 5.47, 8.99], [0.64, 14.25, 8.98], [1.9, 3.25, 9.12], [0.68, 11.31, 10.92], [0.65, 7.01, 10.98], [1.91, 13.53, 10.98], [1.86, 4.75, 11.07], [1.95, 9.15, 11.08], [0.61, 15.72, 11.38], [1.93, 11.98, 12.91], [0.55, 5.64, 12.97], [-0.69, 7.77, 12.99], [1.88, 14.43, 13.22], [1.81, 3.68, 13.67], [0.65, 12.85, 14.77], [1.74, 6.36, 14.9], [0.6, 15.23, 15.26], [1.85, 10.81, 15.5], [0.55, 4.44, 15.9], [1.89, 13.51, 16.73], [0.59, 6.91, 16.97], [1.04, 9.31, 17.36], [1.85, 15.9, 17.34], [0.63, 11.66, 17.79], [1.86, 5.12, 18.03], [0.62, 14.2, 18.75], [1.92, 7.64, 18.98], [0.6, 16.59, 19.42], [2.11, 10.02, 19.42], [1.9, 12.4, 19.88], [0.62, 5.83, 20.06], [1.88, 14.95, 20.83], [0.66, 8.41, 21.07], [0.76, 10.79, 21.44], [1.88, 17.28, 21.51], [0.62, 13.16, 21.88], [1.9, 6.53, 22.05], [3.16, 9.9, 2.63], [4.43, 12.03, 2.75], [4.43, 7.66, 2.77], [4.43, 3.29, 2.8], [3.16, 5.44, 2.81], [3.16, 1.08, 2.84], [4.43, 9.14, 4.75], [3.17, 11.31, 4.79], [3.16, 6.93, 4.83], [4.43, 13.5, 4.86], [3.17, 2.56, 4.88], [4.43, 4.73, 4.89], [3.16, 8.4, 6.84], [4.43, 10.59, 6.85], [3.17, 12.78, 6.88], [4.42, 6.2, 6.91], [4.43, 1.83, 6.95], [3.16, 3.99, 6.99], [4.44, 12.06, 8.91], [4.43, 7.69, 8.91], [3.17, 9.85, 8.91], [3.15, 5.46, 8.99], [3.17, 14.26, 8.98], [4.43, 3.25, 9.13], [3.19, 11.32, 10.93], [3.17, 6.99, 10.95], [4.43, 13.54, 10.97], [4.38, 4.75, 11.08], [4.46, 9.2, 11.02], [3.14, 15.72, 11.37], [4.48, 12.01, 12.9], [3.04, 5.67, 12.98], [3.25, 9.97, 13.21], [4.4, 14.46, 13.22], [0.76, 9.85, 13.18], [4.34, 3.69, 13.69], [3.16, 12.83, 14.77], [4.29, 6.3, 14.93], [3.12, 15.23, 15.26], [2.66, 8.56, 15.04], [4.41, 10.87, 15.54], [3.05, 4.45, 15.89], [4.42, 13.5, 16.73], [3.09, 6.94, 16.91], [3.54, 9.3, 17.26], [4.38, 15.9, 17.34], [3.15, 11.64, 17.77], [4.37, 5.14, 18.01], [3.15, 14.2, 18.75], [4.43, 7.65, 18.95], [3.13, 16.59, 19.42], [4.62, 10.01, 19.38], [4.42, 12.4, 19.88], [3.16, 5.83, 20.07], [4.41, 14.94, 20.83], [3.2, 8.41, 21.07], [3.3, 10.79, 21.45], [4.42, 17.27, 21.51], [3.14, 13.16, 21.88], [4.43, 6.53, 22.05], [5.69, 9.9, 2.63], [6.95, 12.03, 2.75], [6.96, 7.66, 2.77], [6.96, 3.29, 2.8], [5.69, 5.44, 2.81], [5.69, 1.08, 2.84], [6.96, 9.14, 4.75], [5.69, 11.31, 4.79], [5.69, 6.93, 4.83], [6.96, 13.5, 4.86], [5.7, 2.55, 4.88], [6.96, 4.73, 4.9], [5.69, 8.4, 6.83], [6.96, 10.59, 6.85], [5.7, 12.78, 6.89], [6.95, 6.2, 6.92], [6.96, 1.83, 6.94], [5.69, 3.99, 6.99], [6.98, 12.06, 8.91], [6.96, 7.69, 8.92], [5.71, 9.86, 8.91], [5.67, 5.46, 8.99], [5.7, 14.25, 8.98], [6.96, 3.25, 9.12], [5.73, 11.33, 10.93], [5.68, 7.0, 10.95], [6.97, 13.52, 10.98], [6.91, 4.75, 11.07], [7.0, 9.19, 11.03], [5.67, 15.73, 11.38], [7.02, 11.96, 12.92], [5.59, 5.64, 12.97], [4.3, 7.8, 13.01], [6.94, 14.43, 13.22], [5.78, 9.93, 13.28], [6.86, 3.67, 13.69], [5.69, 12.86, 14.75], [6.82, 6.27, 14.94], [5.65, 15.23, 15.26], [5.12, 8.57, 15.17], [6.92, 10.95, 15.62], [5.59, 4.43, 15.9], [6.94, 13.51, 16.73], [5.64, 6.94, 16.93], [6.07, 9.31, 17.3], [6.91, 15.9, 17.34], [5.67, 11.67, 17.8], [6.9, 5.12, 18.02], [5.67, 14.2, 18.75], [6.97, 7.66, 18.97], [5.65, 16.6, 19.41], [7.15, 10.03, 19.41], [6.95, 12.41, 19.88], [5.68, 5.84, 20.06], [6.93, 14.95, 20.83], [5.72, 8.4, 21.06], [5.81, 10.79, 21.44], [6.94, 17.28, 21.51], [5.67, 13.16, 21.88], [6.96, 6.53, 22.04], [0.08, 8.6, 15.2]]}, "notes_on_the_results": {"doubts": ["For Ru in place of Cu, with one Cu vacancy, at the boundary: the host can rebuild around it into a structure that is 1.24 eV lower in r²SCAN, at the relaxations' settings. That was set aside, so its forms here are only metastable, and a route through rebuilt ones might have a lower top.", "For Ru in place of Cu, with one Cu vacancy, at the boundary: its highest hop along [1-10] moves 4 atoms at once, by 6.3 Å in all, in a cell only 7.6 Å wide, so its barrier may depend on that width.", "For Ru as an interstitial, or on a site beside an interstitial Cu atom, at the boundary: its highest hop along [1-10] moves 5 atoms at once, by 9.0 Å in all, in a cell only 7.6 Å wide, so its barrier may depend on that width.", "For Ru as an interstitial, or on a site beside an interstitial Cu atom, at the boundary: its highest hop along [11-2] moves 3 atoms at once, by 5.9 Å in all, in a cell only 7.6 Å wide, so its barrier may depend on that width."]}, "run_times": ["search for forms and paths on the learned potential PET-MAD, 24 runs (107 to 217 atoms): 2 to 7,527 s each on 8 vCPUs (AMD EPYC, AMD EPYC 9755, Intel Xeon).", "search for forms and paths on the learned potential PET-MAD, 2 runs (215 to 217 atoms): 7,334 to 15,879 s each on 16 vCPUs (Intel Xeon 6975P-C).", "force constants on the learned potential PET-MAD, from which DFT's optimiser starts, 75 runs (215 to 217 atoms): 62 to 370 s each on 8 vCPUs (AMD EPYC 9755).", "r²SCAN relaxations of forms, paths and saddles in the DFT code, 83 runs (215 to 217 atoms): 16 to 384 s each on one H100.", "r²SCAN single point, with a search for lower electronic states, in the DFT code, 33 runs (107 to 217 atoms): 31 to 142 s each on one H100.", "PBEsol stresses of the perfect crystal, for its lattice, in the DFT code (1 atoms): 4 s on 16 vCPUs (AMD EPYC).", "PBEsol single point, with a search for lower electronic states, in the DFT code, 13 runs (107 to 217 atoms): 20 to 42 s each on one H100.", "RPBE stresses of the perfect crystal, for its lattice, in the DFT code (1 atoms): 5 s on 16 vCPUs (AMD EPYC).", "RPBE single point, with a search for lower electronic states, in the DFT code, 13 runs (107 to 217 atoms): 22 to 54 s each on one H100.", "r²SCAN single point, with a search for lower electronic states, in the DFT code (216 atoms): 69 s on one H200.", "PBEsol single point, with a search for lower electronic states, in the DFT code (216 atoms): 28 s on one H200.", "RPBE single point, with a search for lower electronic states, in the DFT code (216 atoms): 29 s on one H200.", "r²SCAN relaxations of forms, paths and saddles in the DFT code, 7 runs (107 to 108 atoms): 572 to 1,474 s each on 8 vCPUs (AMD EPYC 9755).", "r²SCAN single point, with a search for lower electronic states, in the DFT code (108 atoms): 371 s on 16 vCPUs (AMD EPYC).", "PBEsol single point, with a search for lower electronic states, in the DFT code (108 atoms): 311 s on 8 vCPUs (AMD EPYC).", "RPBE single point, with a search for lower electronic states, in the DFT code (108 atoms): 339 s on 8 vCPUs (AMD EPYC)."]}